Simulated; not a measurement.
{"formula": "SrRhAgP", "space_group": "P4/nmm", "property": "optical response and colour of a metal", "method": {"name": "r²SCAN", "program": "dft", "known_error": "In our tests on 21 metals, its reflectance near 633 nm missed the measured one by 4 percentage points in the median, but by 19 to 28 in copper, TiN and AuAl₂, and in an earlier test by 38 in VN."}, "notes": ["The spectrum is that of independent particles, without local fields or spin–orbit coupling. The free electrons' damping isn't calculated, but taken as 0.1 eV. The transitions between bands are smeared by 0.1 eV, and their lifetimes, which would smooth peaks and dips, are left out.", "A reflectance is a flat surface's at normal incidence, and the colour is that of its mirror reflection in daylight. They and ε are means over polarisations. The film is free-standing and has that mean ε, and the sunlight is AM1.5G. The sphere is far smaller than the wavelength, and a value for a range is a mean over photon energy.", "r²SCAN puts the filled d bands of Ag too high, so any transitions from them begin too low, in a true metal by some tenths of an eV.", "The lowest plasmon is taken as the first energy at which ε₁ rises through zero with an ε₂ under 2, or under 5 if that zero is sharp. The strongest peak of energy loss can lie far higher. Over 8 eV ε₁ often grazes zero, so the plasmon can be many eV wide, and another zero could have counted. Its energy hasn't been tested against measurement."], "values": {"unscreened_plasma_energy_of_free_electrons_eV": 4.12, "least_unscreened_plasma_energy_over_polarisations_eV": 2.25, "polarisation_of_plasmon_and_onset": "across c", "lowest_plasmon_eV": 11.87, "interband_onset_eV": null, "reflectance_percent": {"450 nm": 39, "550 nm": 44, "633 nm": 51, "650 nm": 55}, "permittivity_at_633_nm": {"ε1": -4.2, "ε2": 7.6}, "interband_ε2": {"0.5 eV": 43, "0.75 eV": 42, "1 eV": 29, "1.25 eV": 25, "1.5 eV": 17, "2 eV": 7.4, "3 eV": 6.2, "5 eV": 4.8}, "plasmonic_quality_−ε1/ε2_at_633_nm": 0.55, "colour_CIELAB": {"L*": 72, "a*": 1, "b*": 6, "C*": 6}, "sunlight_absorbed_by_an_opaque_piece_percent": 44, "daylight_through_a_10_nm_film_percent": 45, "width_of_hyperbolic_range_eV": 0.0, "absorption_of_a_small_sphere_in_water_um2_per_um3": {"400 to 700 nm": 28, "700 to 1350 nm": 7.2}, "mean_interband_ε2_from_800_to_2500_nm": 30}, "structure": {"origin_choice": 2, "cell": {"a": 3.907, "c": 11.2}, "sites": [["Sr", "2c", 0.25, 0.25, 0.2527], ["Rh", "2a", 0.75, 0.25, 0], ["Ag", "2b", 0.75, 0.25, 0.5], ["P", "2c", 0.25, 0.25, 0.8811]], "relaxed_in": "r²SCAN", "starting_structure": "a calculated one from the Alexandria database"}, "ground_state": {"method": "r²SCAN", "program": "dft", "energy_above_hull_meV_per_atom": 122, "magnetic_order": "none"}, "notes_on_the_results": {"notes": ["The free electrons' plasma energy is 4.12 eV (4.8 across c and 2.2 along c). The plasmon is given for light polarised across c, where the crystal conducts best. That polarisation's ε₁ first rises through zero at 3.19 eV, but with an ε₂ of 7.4 that is too damped to count as a plasmon. The lowest zero that is sharp, or has little loss, is the plasmon at 11.87 eV.", "Up to 8 eV, the mean ε₂ of the transitions between bands has local peaks of 43 at 0.5 eV, 8.0 at 3.5 eV and 5.8 at 6.1 eV. For light polarised across c, the ε₂ of the transitions between bands is already over 1 at 0.3 eV, the lowest energy that is looked at, so no onset is given. A clear window, in which it stays under 1 just above the plasmon, is looked for only where the plasmon lies under 5 eV.", "At 633 nm, by axis, ε is −6.0 + 8.6i across c and −0.65 + 5.8i along c. Depending on the polarisation, it reflects 59% across c and 36% along c, a contrast of 23 points.", "Between 0.5 and 5 eV, a small sphere of it in water absorbs with its most prominent peak at 4.16 eV, where its cross-section for each volume is 82 μm² per μm³ and ε is −2.9 + 3.9i for the polarisation that absorbs most. The sphere's plasmon needs ε₁ near −3.5 and a small ε₂.", "From 3.47 eV to 5.67 eV, ε₁ is negative for one polarisation and positive for another, and that is the widest of several such stretches. But to count as hyperbolic it has to be larger in size than ε₂ in both, and no such range is 0.05 eV wide. Within that stretch it comes nearest at 4.12 eV, where ε is −3.7 + 4.4i across c and 4.0 + 4.2i along c."]}, "run_times": {"this_property": ["r²SCAN single point with independent-particle optics (8 atoms, 384 k-points, 192-point k-mesh for the optics, 121 bands, k·p interpolation between the k-points): 97 s on 4 vCPUs (Intel Xeon)."]}}